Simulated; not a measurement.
{"material": "amorphous SiO₂/largely crystalline HfO₂ with an oxide layer of 75% Sn and 25% Ca", "family": "dipole layers between amorphous silica and largely crystalline hafnia", "design": {"dopant": "Ca", "codopant": "Sn", "share": 75}, "added_cations_1e14_per_cm2": {"Ca": 1.81, "Sn": 5.44}, "method": "Learned potentials made this structure. NEP89 quenched the two films, and PET-MAD relaxed them, and then, with every mass set to 25 u, melted the middle of the stack at 5000 K, held it at 3200 K for 4.5 ps, cooled it to 1400 K in 9 ps and then to 100 K, and relaxed it. r²SCAN at 500 eV (PAW, Γ point, dipole correction) then relaxed it for up to 12 steps, towards 0.12 eV/Å. Atoms tagged 0 stayed where the potentials put them, and those tagged 2 moved as one body. The undoped stacks' and crystalline oxides' values were calculated beforehand in the DFT code, with the same PAW files. A threshold shift is the vacuum step of a blank, which is the same stack with a layer of HfO₂, less this stack's.", "check_against_measurements": "This method missed its check: for six elements, differences between mean shifts were 0.32 V off, where 0.25 was allowed and predicting no change gives 0.44. That supports a large change's direction, and not its size. The other quantities are unchecked. No measured shift was compared for Ca. No measured shift was compared for Sn.", "limits": "There is no silicon channel, gate metal or fixed charge, and the layer was put at the interface by hand. The potentials have no explicit long-range electrostatics. PET-MAD's energies favour large dipoles more than r²SCAN's do, so it probably exaggerates differences between layers. The slab's free faces can set its gap. The melt's height is fixed by an assumed volume for each oxide, which the added thickness mostly repeats.", "note": "This is one small glass. Its step scatters from glass to glass by 0.6 to 1.2 V, depending on the layer, so only the mean of many is a prediction. A state's shares are as the DFT code divides it among the atoms, and another division would give other shares.", "zero_of_the_shifts": "The blank only adds HfO₂ to HfO₂, which should shift nothing, yet its vacuum step lies 0.26 ± 0.05 V from that of the stack with no layer, for an unknown cause. So the zero of these shifts is unsure by about that much, and those from the blank were mostly more negative than the measured ones. This layer's mean shift is negative from the blank and positive from the stack with no layer, so the calculation doesn't show which way it moves a threshold.", "threshold_shift_of_all_cells_V": {"mean": -0.205, "standard_error": 0.081, "cells": 120, "mean_from_the_stack_with_no_layer": 0.043}, "r2SCAN": {"vacuum_step_hafnia_less_silica_eV": -1.292, "slab_gap_eV": 3.232, "highest_filled_state_shares": {"Si": 0.03, "O": 0.95, "Hf": 0.01, "Ca": 0.0, "Sn": 0.01}, "lowest_empty_state_shares": {"Si": 0.02, "O": 0.57, "Hf": 0.07, "Ca": 0.01, "Sn": 0.33}, "threshold_shift_V": -0.235, "largest_force_left_eV_per_angstrom": 0.528, "dopants": {"Ca": {"effective_coordination_number": 4.82, "oxygen_bond_angstrom": 2.329, "share_of_its_oxygens_on_Si": 0.82, "share_of_its_oxygens_on_Hf": 0.36}, "Sn": {"effective_coordination_number": 4.84, "oxygen_bond_angstrom": 2.017, "share_of_its_oxygens_on_Si": 0.38, "share_of_its_oxygens_on_Hf": 0.62}}, "Si_O_Si_bridges": 42, "oxygens_on_one_Si": 13, "O_O_bonds": 0}, "structure_from_the_learned_potentials": {"cell_angstrom": [10.5, 10.5, 29.0], "elements": "Si Si O O Si O Si O Si Si O O O O O O Si O O Si O O Si O O O O O Si O O O O Si O O Si Si O O Si O Si Si O O Si Si O O O O O O Si O O O O O O O Si O O Si O Si Si O O Si O O O Hf Hf O Hf Hf O Hf Hf O O O O O O Hf O O O O O O O O O Hf Hf O O O Hf Hf O O O Hf O O O O Hf O Hf O O Hf Hf O Hf Hf Hf Hf O O O O O Hf O Hf O O O O O Hf O O O Hf Ca O O Sn O Ca O O Sn O Sn O O O O Sn O O O Sn O Sn", "tags": "1010111100011110001000011011000000011001111000111010100111000110000100011122122211121221221112212221211211121222212111221211212111222211212111221111111111111111111111", "positions_angstrom": [[0.206, 5.011, 11.004], [3.743, 7.962, 6.085], [1.827, 5.258, 11.298], [6.683, 7.696, 7.98], [9.366, 9.285, 12.435], [1.309, 7.877, 9.414], [6.193, 9.758, 11.949], [2.714, 5.634, 9.034], [7.82, 4.75, 7.138], [2.595, 2.684, 7.415], [5.491, 1.182, 6.252], [8.276, 9.038, 16.733], [4.133, 5.836, 12.511], [9.68, 8.858, 10.735], [5.881, 9.875, 10.351], [7.615, 5.301, 8.657], [2.109, 6.927, 8.395], [10.08, 1.79, 8.251], [6.225, 6.731, 10.397], [6.416, 6.373, 8.865], [4.412, 10.348, 8.214], [3.906, 3.559, 7.734], [4.159, 0.345, 6.677], [7.81, 9.778, 12.057], [9.917, 4.827, 12.398], [9.396, 4.462, 6.975], [5.298, 0.485, 12.647], [4.22, 1.353, 10.449], [6.806, 7.455, 6.368], [1.114, 6.364, 7.263], [6.284, 1.548, 8.748], [2.072, 2.208, 8.851], [2.573, 7.153, 5.233], [4.028, 4.717, 8.855], [5.128, 5.672, 8.202], [0.109, 3.666, 10.07], [10.138, 7.845, 9.563], [6.64, 1.864, 7.183], [7.368, 5.939, 6.113], [4.282, 3.05, 12.502], [0.565, 7.526, 14.207], [2.28, 4.145, 13.268], [1.454, 0.242, 11.701], [9.496, 8.738, 6.44], [3.752, 9.564, 5.785], [1.523, 3.654, 6.741], [4.115, 1.493, 12.067], [0.568, 2.232, 9.464], [4.13, 4.27, 10.416], [0.493, 5.216, 5.045], [8.093, 6.29, 15.705], [6.892, 3.44, 6.906], [8.839, 9.538, 14.179], [9.544, 8.254, 8.002], [1.056, 6.641, 5.671], [10.05, 6.276, 10.126], [2.294, 9.51, 11.253], [0.638, 1.153, 10.642], [3.296, 7.754, 7.65], [2.926, 1.389, 6.524], [8.011, 1.134, 6.785], [0.172, 10.362, 12.727], [3.323, 4.428, 11.948], [10.473, 7.84, 5.488], [5.292, 7.533, 5.753], [9.605, 1.288, 6.757], [10.063, 10.273, 6.375], [5.203, 0.534, 9.45], [0.107, 3.94, 6.037], [7.954, 8.522, 5.898], [10.096, 2.412, 5.649], [8.159, 10.161, 15.467], [3.104, 1.713, 19.049], [2.115, 7.381, 13.806], [1.891, 4.02, 22.138], [8.611, 0.519, 23.52], [7.072, 9.592, 18.438], [4.609, 7.524, 21.944], [3.364, 0.521, 23.529], [6.025, 2.27, 22.419], [4.177, 9.058, 15.137], [3.623, 7.2, 15.237], [4.647, 0.249, 16.018], [9.862, 4.023, 21.933], [8.855, 3.464, 15.114], [9.86, 0.522, 21.937], [4.66, 2.274, 23.896], [5.399, 6.372, 15.503], [4.61, 0.524, 21.941], [0.778, 5.771, 22.419], [0.395, 2.14, 20.272], [2.652, 0.086, 16.794], [5.868, 9.368, 20.231], [9.859, 7.522, 21.934], [1.89, 7.523, 22.139], [3.016, 5.109, 15.914], [9.908, 2.273, 23.894], [7.468, 9.272, 23.943], [7.468, 5.767, 23.948], [6.544, 6.029, 17.009], [6.025, 9.271, 22.421], [0.437, 8.572, 15.481], [4.955, 4.995, 18.113], [2.217, 2.271, 23.955], [9.845, 7.556, 19.812], [9.789, 0.376, 19.765], [5.99, 5.856, 20.319], [2.218, 9.272, 23.954], [0.511, 9.23, 20.303], [3.362, 7.521, 23.531], [7.14, 0.521, 22.128], [4.61, 4.028, 21.944], [1.89, 0.521, 22.141], [2.895, 7.433, 17.081], [0.777, 2.27, 22.423], [5.791, 2.23, 20.216], [4.78, 7.52, 19.828], [7.028, 3.884, 17.435], [9.909, 9.267, 23.894], [8.614, 7.517, 23.52], [10.219, 3.976, 19.724], [7.467, 2.268, 23.942], [4.479, 0.601, 19.79], [3.0, 5.441, 17.972], [0.776, 9.27, 22.422], [1.547, 2.041, 17.862], [7.14, 4.021, 22.129], [5.392, 0.224, 17.975], [8.165, 0.895, 18.518], [4.321, 2.057, 15.349], [7.137, 7.519, 22.136], [3.362, 4.021, 23.53], [9.909, 5.768, 23.891], [8.613, 4.018, 23.518], [0.311, 5.823, 20.279], [0.573, 0.242, 18.216], [4.66, 5.772, 23.905], [6.022, 7.715, 18.108], [2.217, 5.772, 23.95], [6.354, 4.013, 19.488], [0.458, 7.832, 18.08], [8.286, 4.015, 19.692], [4.662, 9.273, 23.9], [6.023, 5.768, 22.427], [0.68, 0.395, 14.971], [7.195, 5.266, 13.157], [5.61, 8.367, 12.603], [2.01, 9.128, 18.04], [10.076, 2.9, 17.93], [2.607, 7.464, 11.538], [1.701, 4.054, 18.516], [8.668, 6.69, 18.292], [9.565, 7.397, 16.6], [10.084, 7.817, 12.951], [8.923, 5.102, 14.093], [1.55, 2.389, 15.887], [3.127, 6.564, 19.577], [6.633, 0.126, 15.572], [10.488, 6.18, 14.988], [6.005, 6.462, 12.296], [3.427, 9.27, 19.442], [2.552, 1.153, 12.597], [9.122, 0.921, 15.895], [2.967, 3.386, 14.89], [8.525, 9.166, 19.765], [8.474, 2.578, 16.852]]}, "structure_after_r2SCAN": {"cell_angstrom": [10.5, 10.5, 29.0], "elements": "Si Si O O Si O Si O Si Si O O O O O O Si O O Si O O Si O O O O O Si O O O O Si O O Si Si O O Si O Si Si O O Si Si O O O O O O Si O O O O O O O Si O O Si O Si Si O O Si O O O Hf Hf O Hf Hf O Hf Hf O O O O O O Hf O O O O O O O O O Hf Hf O O O Hf Hf O O O Hf O O O O Hf O Hf O O Hf Hf O Hf Hf Hf Hf O O O O O Hf O Hf O O O O O Hf O O O Hf Ca O O Sn O Ca O O Sn O Sn O O O O Sn O O O Sn O Sn", "tags": "1010111100011110001000011011000000011001111000111010100111000110000100011122122211121221221112212221211211121222212111221211212111222211212111221111111111111111111111", "positions_angstrom": [[0.258, 5.177, 10.783], [3.743, 7.962, 6.085], [1.813, 5.699, 11.172], [6.683, 7.696, 7.98], [9.407, 9.284, 12.201], [1.33, 7.907, 9.389], [6.371, 9.775, 11.855], [2.712, 5.61, 8.967], [7.82, 4.75, 7.138], [2.595, 2.684, 7.415], [5.491, 1.182, 6.252], [8.685, 8.828, 16.404], [4.134, 5.972, 12.466], [9.652, 9.006, 10.529], [5.864, 9.831, 10.303], [7.615, 5.301, 8.657], [2.109, 6.927, 8.395], [10.08, 1.79, 8.251], [6.112, 6.635, 10.411], [6.416, 6.373, 8.865], [4.412, 10.348, 8.214], [3.906, 3.559, 7.734], [4.159, 0.345, 6.677], [7.946, 10.107, 11.846], [10.082, 4.669, 12.125], [9.396, 4.462, 6.975], [5.371, 0.353, 12.67], [4.327, 1.398, 10.499], [6.806, 7.455, 6.368], [1.114, 6.364, 7.263], [6.284, 1.548, 8.748], [2.072, 2.208, 8.851], [2.573, 7.153, 5.233], [4.028, 4.717, 8.855], [5.128, 5.672, 8.202], [0.29, 3.918, 9.749], [10.154, 7.91, 9.481], [6.64, 1.864, 7.183], [7.368, 5.939, 6.113], [4.551, 2.921, 12.719], [0.693, 7.5, 13.77], [2.292, 3.994, 12.856], [1.444, 0.417, 11.607], [9.496, 8.738, 6.44], [3.752, 9.564, 5.785], [1.523, 3.654, 6.741], [4.251, 1.455, 12.12], [0.569, 2.363, 9.416], [4.027, 4.275, 10.452], [0.493, 5.216, 5.045], [8.303, 6.139, 15.248], [6.892, 3.44, 6.906], [8.701, 9.056, 13.798], [9.544, 8.254, 8.002], [1.056, 6.641, 5.671], [9.957, 6.378, 10.007], [2.265, 9.813, 10.871], [0.589, 1.518, 10.783], [3.296, 7.754, 7.65], [2.926, 1.389, 6.524], [8.011, 1.134, 6.785], [0.218, 10.329, 12.596], [3.123, 4.802, 11.738], [10.473, 7.84, 5.488], [5.292, 7.533, 5.753], [9.605, 1.288, 6.757], [10.063, 10.273, 6.375], [5.215, 0.537, 9.445], [0.107, 3.94, 6.037], [7.954, 8.522, 5.898], [10.096, 2.412, 5.649], [8.404, 9.868, 15.126], [3.208, 1.596, 18.599], [2.236, 7.498, 13.342], [2.051, 3.906, 21.577], [8.771, 0.405, 22.959], [7.192, 9.514, 17.788], [4.77, 7.411, 21.384], [3.524, 0.408, 22.968], [6.185, 2.157, 21.858], [4.371, 8.848, 14.635], [3.764, 7.019, 14.622], [4.812, 0.039, 15.572], [10.022, 3.91, 21.373], [9.014, 3.232, 14.649], [10.021, 0.408, 21.377], [4.82, 2.161, 23.335], [5.693, 6.28, 14.697], [4.77, 0.411, 21.381], [0.938, 5.658, 21.859], [0.528, 2.046, 19.685], [2.852, -0.149, 16.263], [6.043, 9.229, 19.666], [10.019, 7.409, 21.374], [2.05, 7.409, 21.578], [3.334, 4.963, 15.333], [10.068, 2.16, 23.333], [7.628, 9.158, 23.382], [7.628, 5.653, 23.388], [6.651, 5.876, 16.381], [6.185, 9.158, 21.861], [0.534, 8.511, 15.055], [5.116, 4.932, 17.509], [2.378, 2.158, 23.394], [9.982, 7.444, 19.296], [9.955, 0.253, 19.198], [6.171, 5.735, 19.749], [2.379, 9.158, 23.393], [0.676, 9.133, 19.737], [3.523, 7.408, 22.97], [7.3, 0.407, 21.567], [4.77, 3.915, 21.383], [2.05, 0.408, 21.58], [3.019, 7.272, 16.476], [0.937, 2.157, 21.862], [5.934, 2.108, 19.66], [5.004, 7.393, 19.267], [7.176, 3.751, 16.888], [10.069, 9.154, 23.333], [8.774, 7.404, 22.96], [10.328, 3.9, 19.17], [7.627, 2.155, 23.382], [4.598, 0.484, 19.285], [3.14, 5.356, 17.396], [0.936, 9.157, 21.862], [1.698, 2.027, 17.408], [7.3, 3.908, 21.568], [5.473, 0.116, 17.527], [8.329, 0.826, 17.916], [4.559, 1.894, 15.175], [7.297, 7.405, 21.575], [3.523, 3.907, 22.969], [10.069, 5.655, 23.33], [8.773, 3.905, 22.958], [0.481, 5.721, 19.763], [0.737, 0.15, 17.627], [4.82, 5.658, 23.345], [6.22, 7.583, 17.475], [2.377, 5.658, 23.389], [6.494, 3.88, 18.906], [0.694, 7.638, 17.62], [8.404, 3.814, 19.168], [4.822, 9.16, 23.339], [6.183, 5.655, 21.866], [1.041, 0.317, 14.724], [7.442, 5.081, 12.684], [5.99, 8.343, 12.511], [2.168, 8.968, 17.536], [10.231, 2.842, 17.356], [2.956, 7.883, 11.206], [1.837, 4.005, 18.008], [8.95, 6.404, 17.83], [9.824, 7.167, 16.17], [10.224, 7.767, 12.52], [9.086, 4.922, 13.756], [1.859, 2.336, 15.457], [3.338, 6.463, 18.986], [6.883, -0.31, 15.606], [10.726, 6.093, 14.557], [6.145, 6.397, 12.387], [3.585, 9.135, 18.912], [2.643, 1.097, 12.634], [9.299, 0.707, 15.293], [3.315, 3.197, 14.352], [8.687, 9.076, 19.139], [8.611, 2.365, 16.366]]}, "run_times": ["melt and quench of 2 cells with the learned potential PET-MAD, 64 runs (166 atoms): 2,030 to 5,473 s each on 4 vCPUs (AMD EPYC, Intel Xeon).", "r²SCAN relaxation, 126 runs (166 atoms): 122 to 878 s each on 16 vCPUs (AMD EPYC, Intel Xeon).", "HSE06 single point, 4 runs (166 atoms): 543 to 712 s each on 16 vCPUs (AMD EPYC, Intel Xeon)."]}